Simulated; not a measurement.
{"formula": "Rb4(O2)Br3", "space_group": "C2/c", "property": "band gap", "method": {"name": "HSE06, without phonons or spin–orbit coupling", "program": "dft", "known_error": "We have no test on such magnets, and in our tests on 44 magnetic insulators of 3d metals HSE06 missed the measured gap by 0.7 eV on average."}, "notes": ["The remaining notes are on the crystal's structure and ground state.", "r²SCAN+rVV10 can choose the wrong magnetic order, or give one to a crystal that really has none."], "caution": "The crystal's structure or ground state is in some doubt; see the notes after the results.", "values": {"band_gap_eV": 2.81, "gap_type": "direct", "valence_top_at": "Γ", "conduction_bottom_at": "Γ", "least_direct_gap_eV": 2.81, "sizes_of_the_largest_moments_within_atomic_spheres_μB": {"O": 0.31}}, "structure": {"cell": {"a": 15.433, "b": 9.015, "c": 8.636, "beta": 90.07}, "sites": [["Rb", "8f", 0.0662, 0.2249, 0.0177], ["Rb", "8f", 0.2168, 0.4622, 0.3385], ["O", "8f", 0.2494, 0.2842, 0.0686], ["Br", "4e", 0, 0.5232, 0.25], ["Br", "8f", 0.1324, 0.1173, 0.3902]], "relaxed_in": "r²SCAN+rVV10", "starting_structure": "a calculated one from the Alexandria database"}, "ground_state": {"method": "r²SCAN+rVV10", "program": "dft", "energy_above_hull_meV_per_atom": 42, "band_gap_eV": 1.07, "magnetic_order": "ferromagnetic", "kind_of_order_is_decided_in_this_method": false}, "notes_on_the_results": {"notes": ["Both edges belong to the minority spin.", "The remaining notes are on the crystal's structure and ground state.", "The magnetic order is undecided, since the lowest states are too close to rank with confidence."]}, "run_times": {"this_property": ["HSE06 single point with band energies (18 atoms, 18 k-points, bands at 4 k-points, spin-polarised): 60 s on 32 vCPUs (Intel Xeon)."]}}